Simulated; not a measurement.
{"series": "The ions of B(NiPr2)X2, in the gas", "what_changes": "the ligand X", "about": "These values are gathered from the members' own records, and the series may have further members that aren't given here. A pair of members is compared in the methods that have both. The methods disagree on it if two put it in opposite orders, each by more than any stated margin, and it's otherwise too close to tell if one is within that margin. Signs are counted likewise. A percentage is null where the mean size is within the margin. Agreement between methods doesn't show that they're right.", "quantities": [{"quantity": "the vertical ionisation energy, in eV", "methods_and_checks": ["Single points in PySCF, in a triple-zeta basis with diffuse functions (quadruple zeta for CCSD(T)), on ωB97X-D3(BJ) structures, with a shared spin–orbit shift and, unless the value is vertical, zero-point energy. A member may never have been made. The check that follows covers only the members that are marked as within it. On 58 measured vertical ionisation energies of main-group molecules (all closed-shell, and mostly halides, hydrides and organics), ωB97M-V is off by a mean of 0.14 eV (1.3%), which passes the limit of 3% that was set beforehand, as do its trends."], "members": [{"member": "BH2(NiPr2) (X = H)", "note": "It's within the check.", "ωB97M-V": 9.13, "PBE0-D3(BJ)": 8.94, "r²SCAN-D4": 8.84, "B2GP-PLYP-D3(BJ)": 9.11, "CCSD(T)": 9.22}, {"member": "BMe2(NiPr2) (X = Me)", "note": "It's within the check.", "ωB97M-V": 8.61, "PBE0-D3(BJ)": 8.41, "r²SCAN-D4": 8.3, "B2GP-PLYP-D3(BJ)": 8.61}, {"member": "BCl2(NiPr2) (X = Cl)", "note": "It's within the check.", "ωB97M-V": 9.18, "PBE0-D3(BJ)": 8.97, "r²SCAN-D4": 8.81, "B2GP-PLYP-D3(BJ)": 9.19}], "agreement": {"margin": 0.05, "all methods": {"on_each_member's_sign": {"agree": 3, "disagree": 0}, "on_each_pair's_order": {"agree": 2, "disagree": 0, "too_close_to_tell": 1}}, "PBE0-D3(BJ) against ωB97M-V": {"on_each_member's_sign": {"agree": 3, "disagree": 0}, "on_each_pair's_order": {"agree": 2, "disagree": 0, "too_close_to_tell": 1}, "mean_difference": -0.2, "mean_absolute_difference_as_percent_of_the_mean_size": 2.2, "mean_absolute_difference_in_changes_between_members_as_percent_of_their_mean_size": 3.5}, "r²SCAN-D4 against ωB97M-V": {"on_each_member's_sign": {"agree": 3, "disagree": 0}, "on_each_pair's_order": {"agree": 2, "disagree": 0, "too_close_to_tell": 1}, "mean_difference": -0.323, "mean_absolute_difference_as_percent_of_the_mean_size": 3.6, "mean_absolute_difference_in_changes_between_members_as_percent_of_their_mean_size": 14.0}, "B2GP-PLYP-D3(BJ) against ωB97M-V": {"on_each_member's_sign": {"agree": 3, "disagree": 0}, "on_each_pair's_order": {"agree": 2, "disagree": 0, "too_close_to_tell": 1}, "mean_difference": -0.00333, "mean_absolute_difference_as_percent_of_the_mean_size": 0.1, "mean_absolute_difference_in_changes_between_members_as_percent_of_their_mean_size": 5.3}}}, {"quantity": "the adiabatic ionisation energy, in eV", "methods_and_checks": ["Single points in PySCF, in a triple-zeta basis with diffuse functions (quadruple zeta for CCSD(T)), on ωB97X-D3(BJ) structures, with a shared spin–orbit shift and, unless the value is vertical, zero-point energy. A member may never have been made. Each ion has the lowest form that any start reached. Other isomers weren't searched for, and may lie lower. The check that follows covers only the members that are marked as within it. On 34 measured adiabatic ionisation energies of main-group molecules (mostly small hydrides, halides and alkyls, and none of Ga, In, Sn or Zn), ωB97M-V is off by a mean of 0.16 eV (1.6%), which passes the limit of 3% that was set beforehand, as do its trends."], "members": [{"member": "BH2(NiPr2) (X = H)", "ωB97M-V": 8.62, "PBE0-D3(BJ)": 8.44, "r²SCAN-D4": 8.32, "B2GP-PLYP-D3(BJ)": 8.6, "CCSD(T)": 8.72}, {"member": "BMe2(NiPr2) (X = Me)", "ωB97M-V": 7.88, "PBE0-D3(BJ)": 7.69, "r²SCAN-D4": 7.55, "B2GP-PLYP-D3(BJ)": 7.86}, {"member": "BCl2(NiPr2) (X = Cl)", "ωB97M-V": 8.55, "PBE0-D3(BJ)": 8.38, "r²SCAN-D4": 8.24, "B2GP-PLYP-D3(BJ)": 8.54}], "agreement": {"margin": 0.05, "all methods": {"on_each_member's_sign": {"agree": 3, "disagree": 0}, "on_each_pair's_order": {"agree": 3, "disagree": 0}}, "PBE0-D3(BJ) against ωB97M-V": {"on_each_member's_sign": {"agree": 3, "disagree": 0}, "on_each_pair's_order": {"agree": 3, "disagree": 0}, "mean_difference": -0.18, "mean_absolute_difference_as_percent_of_the_mean_size": 2.2, "mean_absolute_difference_in_changes_between_members_as_percent_of_their_mean_size": 2.7}, "r²SCAN-D4 against ωB97M-V": {"on_each_member's_sign": {"agree": 3, "disagree": 0}, "on_each_pair's_order": {"agree": 3, "disagree": 0}, "mean_difference": -0.313, "mean_absolute_difference_as_percent_of_the_mean_size": 3.8, "mean_absolute_difference_in_changes_between_members_as_percent_of_their_mean_size": 4.1}, "B2GP-PLYP-D3(BJ) against ωB97M-V": {"on_each_member's_sign": {"agree": 3, "disagree": 0}, "on_each_pair's_order": {"agree": 3, "disagree": 0}, "mean_difference": -0.0167, "mean_absolute_difference_as_percent_of_the_mean_size": 0.2, "mean_absolute_difference_in_changes_between_members_as_percent_of_their_mean_size": 1.4}}}, {"quantity": "the peak of the total cross section for ionisation by electrons, in Å²", "methods_and_checks": ["The binary-encounter-Bethe (BEB) model, on PySCF's Hartree–Fock orbitals with its threshold moved to DFT's ionisation energy, or on G₀W₀'s levels from ωB97X-D3(BJ). Both have core potentials beyond Ne. On 13 measured peak cross sections of main-group molecules (etchants, CO2 and halides of Si, Ga, Ge and Sn), BEB on Hartree–Fock's levels is off by a mean of 1.54 Å² (20.6%), and it misses the limits that were set beforehand (20% in values, 50% in their differences, and 85% of those with the right sign). On those 13, BEB on G₀W₀'s levels is off by 22.7%, and misses the limits too. On 7 more (alcohols, oxides of nitrogen and C2H2), which are too few to judge, the two are off by 12.5% and 20.6%, or 16.1% and 19.5% with a rough value for SiMe4."], "members": [{"member": "BH2(NiPr2) (X = H)", "BEB on Hartree–Fock's levels": 20.0, "BEB on G₀W₀'s levels": 22.3}, {"member": "BMe2(NiPr2) (X = Me)", "BEB on Hartree–Fock's levels": 25.4, "BEB on G₀W₀'s levels": 28.6}, {"member": "BCl2(NiPr2) (X = Cl)", "BEB on Hartree–Fock's levels": 24.8, "BEB on G₀W₀'s levels": 28.0}], "agreement": {"BEB on G₀W₀'s levels against BEB on Hartree–Fock's levels": {"on_each_member's_sign": {"agree": 3, "disagree": 0}, "on_each_pair's_order": {"agree": 3, "disagree": 0}, "mean_difference": 2.9, "mean_absolute_difference_as_percent_of_the_mean_size": 12.4, "mean_absolute_difference_in_changes_between_members_as_percent_of_their_mean_size": 16.7}}}, {"quantity": "the mean static electronic polarisability, in Å³", "methods_and_checks": ["ωB97M-V without its VV10 term, in PySCF, with all electrons in x2c-TZVPPall and diffuse functions. The polarisability is the electronic part alone, from the dipole in small static fields. The check that follows covers only the members that are marked as within it. On 16 measured polarisabilities (of hydrides, halides, three metallocenes and OsO4), ωB97M-V is off by a mean of 0.31 Å³ (3.6%), which passes the limit of 6% that was set beforehand, as do its trends."], "members": [{"member": "BH2(NiPr2) (X = H)", "ωB97M-V": 14.7}, {"member": "BMe2(NiPr2) (X = Me)", "ωB97M-V": 18.2}, {"member": "BCl2(NiPr2) (X = Cl)", "ωB97M-V": 18.3}]}]}